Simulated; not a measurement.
{"formula": "BeO", "space_group": "P6_3mc", "property": "sound speeds, the Debye temperature, and rough estimates of the thermal conductivity", "method": {"name": "Christoffel's equation for sound, starting from the crystal as relaxed in vdW-DF3-opt2", "program": "VASP 6.6.1", "run_in": "vdW-DF3-opt2", "by_quantity": ["Debye temperature, longitudinal speed of sound, transverse speed of sound: vdW-DF3-opt2, from the elastic constants"], "in_general": "The elastic constants, from strained cells in the ground state's own method, give the speeds and the Debye temperature. Cahill's model gives the conductivity of a glass, and Slack's formula a rough one for the crystal, with no scattering calculated and the anharmonicity guessed from Poisson's ratio. In our test on 51 measured crystals, with r²SCAN's elastic constants, Slack's was typically off by a factor of 2.6, either way. The ground state's own program gives the stresses. Our own scripts fit the elastic constants to them, and apply the published formulas."}, "values": {"longitudinal_sound_speed_of_a_polycrystal_in_km/s": 11.94, "shear_sound_speed_of_a_polycrystal_in_km/s": 7.27, "Debye_mean_of_the_sound_speeds_in_km/s": 8.01, "highest_sound_speed_in_any_direction_in_km/s": 12.68, "lowest_sound_speed_in_any_direction_in_km/s": 6.82, "acoustic_impedance_of_a_polycrystal_in_MRayl": 35.8, "Debye_temperature_from_the_elastic_constants_in_K": 1251, "least_lattice_thermal_conductivity_at_300_K_by_Cahill's_model_in_W/(m_K)": 1.95, "lattice_thermal_conductivity_at_300_K_by_Slack's_formula_in_W/(m_K)": 118.4}, "structure": {"cell": {"a": 2.701, "c": 4.389}, "sites": [["Be", "2b", "1/3", "2/3", 0], ["O", "2b", "1/3", "2/3", 0.3775]], "relaxed_in": "vdW-DF3-opt2", "starting_structure": "a measured one from the Crystallography Open Database"}, "notes_on_the_results": {"notes": ["Sound, from the elastic constants by VASP's vdW-DF3-opt2: in a polycrystal 11.94 km/s lengthwise and 7.27 in shear, from a bulk modulus of 216 GPa, a shear modulus of 158 GPa and a density of 3.00 g/cm³. Its acoustic impedance is 35.8 MRayl.", "The three waves' speeds in km/s are 12.14, 7.31 and 6.82 along a; 12.68, 6.82 and 6.82 along c. Over all directions they range from 6.82 to 12.68.", "Debye temperature: 1251 K, from a mean speed of 8.01 km/s, which is over the single crystal's directions and weights the slowest waves most.", "Cahill's model gives 1.95 W/(m K) at 300 K for the conductivity that its lattice would have as a glass, which is roughly the least that it could have.", "Slack's formula gives 120 W/(m K) at 300 K, for 4 atoms in the primitive cell and a Grüneisen parameter of 1.31, which is only guessed from Poisson's ratio, 0.21. No scattering of phonons was calculated."]}, "run_times": {"this_calculation": ["The learned potential PET-OMat, finite-difference Hessian to precondition DFT's relaxation, 4 runs (4 atoms): 9 to 10 s each on 4 vCPUs (AMD EPYC), summing to 37 s.", "VASP, vdW-DF3-opt2 relaxation in a fixed cell for the elastic constants, 4 runs (4 atoms, 847 k-points): from 18 s (2 steps) to 46 s (3 steps) on 16 vCPUs (AMD EPYC), summing to 2.1 min.", "Together these used 37 vCPU-minutes."]}}